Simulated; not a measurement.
{"formula": "UIBr6", "space_group": "C2/m", "property": "refractive index and optical absorption", "method": {"name": "r²SCAN+rVV10 by independent particles, moved to HSE06's gap, without excitons, local fields, phonons or spin–orbit coupling", "program": "dft", "known_error": "We have no test on magnets, and in our tests on 54 other crystals with direct gaps over 1.2 eV, it missed the refractive index measured below the gap by 3% on average."}, "notes": ["Spin–orbit coupling, which is left out, splits a partly filled f shell, and may change the gap and this spectrum markedly.", "The onsets share the error of HSE06's gap. We have no test on such magnets, and in our tests on four magnetic dioxides of actinides HSE06 missed the measured gap by 0.3 eV on average.", "Coordinates of k are in the reciprocal axes of the conventional cell.", "The remaining notes are on the crystal's structure and ground state.", "A partly filled 5f shell has several states in r²SCAN, and a calculation can end in one that is up to 0.1 eV per atom above the lowest, with another gap and another ranking of the magnetic orders.", "The ground state's moments on uranium are the spins alone, without the orbital moments that spin–orbit coupling brings. The real moments on uranium, and their order, may be quite different, or they may vanish.", "r²SCAN puts the filled 5f levels of uranium too high and the empty ones too low, so the real gap may be much wider than r²SCAN's, as it was by 1.5 to 2 eV in our tests of three dioxides.", "With spin–orbit coupling a gap in r²SCAN+rVV10 is usually too narrow, so it needn't be nearer the real one than the gap without.", "r²SCAN+rVV10 can choose the wrong magnetic order, or give one to a crystal that really has none."], "caution": "The crystal's structure or ground state is in some doubt; see the notes after the results.", "values": {"refractive_index_at_long_wavelengths": 2.07, "electronic_permittivity": 4.29, "refractive_index_at_589_nm": 2.25, "refractive_index_at_589_nm_by_polarisation": {"at 7° from a": 1.98, "along b": 2.05, "nearly perpendicular to the ab plane": 2.66}, "birefringence_at_long_wavelengths": 0.532, "birefringence_at_589_nm": 0.679, "abbe_number": null, "onset_of_direct_absorption_at_1_per_μm_eV": 2.54, "onset_above_band_gap_eV": 0.27, "onset_of_direct_absorption_at_10_per_μm_eV": 3.09, "direct_absorption_at_589_nm_per_μm": 0, "efficiency_of_an_ideal_solar_cell_0.5_μm_thick_by_direct_absorption_percent": 12.0}, "structure": {"cell": {"a": 6.949, "b": 11.319, "c": 8.538, "beta": 110.48}, "sites": [["U", "2a", 0, 0, 0], ["I", "2d", 0, 0.5, 0.5], ["Br", "4i", 0.4296, 0, 0.1679], ["Br", "8j", 0.0475, 0.1632, 0.7958]], "relaxed_in": "r²SCAN+rVV10", "starting_structure": "a calculated one from the Alexandria database"}, "ground_state": {"method": "r²SCAN+rVV10", "program": "dft", "energy_above_hull_meV_per_atom": 35, "magnetic_order": "ferromagnetic", "kind_of_order_is_decided_in_this_method": false}, "notes_on_the_results": {"notes": ["Every transition is moved up by 0.97 eV, which makes the least direct gap 2.28 eV, as in HSE06. That is also its band gap, to within 0.02 eV.", "The transition across r²SCAN+rVV10's least direct gap, at a point near k = (0.5, 0, −0.5), is forbidden or nearly so: its Kane energy 2|p|²/m is under 0.01 eV. The first transition at that point whose mean Kane energy is 1 eV or more lies 1.17 eV higher.", "Some polarisation reaches 1 per μm at 2.37 eV, and at 2.60 eV all of them do, a spread of 0.23 eV. The first polarisation lies at 53° from a and the last at 19° from a, 72° apart. In between, the strongest absorption falls back to 0.82 per μm, at 2.47 eV.", "Up to 9 eV, the mean ε₂, smoothed by 0.1 eV, has peaks of 3.3 at 3.5 eV, 5.2 at 4.2 eV, 3.5 at 5.6 eV and 2.8 at 7.0 eV.", "The mean index rises by 0.2515 from 656 to 486 nm, for an Abbe number of 5.0, which doesn't count, since the crystal absorbs at or near those wavelengths.", "Sunlight (AM1.5G) offers 9.5 mA/cm² above the band gap of 2.27 eV, of which a film 500 nm thick on a mirror, with no reflection at its front, absorbs 6.7. With only the radiative loss of a perfect absorber with that gap, a film's efficiency would be 12.0%.", "In a magnet one shift for all transitions is crude, and those within an ion's own shell, which colour many such crystals, are missing. Local fields would lower the index and the absorption most for light polarised perpendicular to its chains. With uranium, spin–orbit coupling could lower the edge by anything from almost nothing to about 1.2 eV, and no value from this spectrum is corrected for that. If p, d or f levels of uranium and I form a band edge, spin–orbit coupling mixes them, which can brighten a weak or forbidden transition, though not one that parity forbids, and can shrink the spread between polarisations. r²SCAN+rVV10 misplaces the f levels of uranium, so the transitions from or to them are unreliable.", "The remaining notes are on the crystal's structure and ground state.", "The magnetic order is undecided, since the lowest states are too close to rank with confidence."]}, "run_times": {"this_property": ["HSE06 single point with band energies, 2 runs (8 atoms, 24 k-points, bands at 4 k-points, spin-polarised): 3.1 to 5.6 min each on 16 vCPUs (Intel Xeon).", "PBEsol+U single point, 2 runs (8 atoms, 12 k-points, spin-polarised): 5 to 29 s each on 4 vCPUs.", "PBEsol+U search for the lowest filling of the orbitals (8 atoms, 12 k-points, spin-polarised, light settings): 42 s on 4 vCPUs (AMD EPYC).", "r²SCAN+rVV10 single point with independent-particle optics, 2 runs (8 atoms, 144 k-points, spin-polarised): 43 s (1 k-point for the optics, 27 empty bands) and 2.5 min (65 empty bands, k·p interpolation between the k-points) on 16 vCPUs.", "Together these used 3.3 vCPU-hours."]}}